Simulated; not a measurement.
{"formula": "Ba3NS", "space_group": "C2/c", "property": "band gap", "method": {"name": "HSE06, without phonons or spin–orbit coupling", "program": "dft", "known_error": "We have no test on such magnets, and in our tests on 44 magnetic insulators of 3d metals HSE06 missed the measured gap by 0.7 eV on average."}, "notes": ["The least direct gap is taken within one spin.", "HSE06's band edges were sought on its k-mesh, at points where the ground state's bands lie at or near their edges, and where its own levels pointed to a narrower gap. So a place that symmetry doesn't fix is usually taken from those bands, and is only rough.", "Coordinates of k are in the reciprocal axes of the conventional cell.", "The remaining notes are on the crystal's structure and ground state.", "r²SCAN+rVV10 can choose the wrong magnetic order, or give one to a crystal that really has none."], "structure": {"cell": {"a": 14.448, "b": 12.685, "c": 7.477, "beta": 99.09}, "sites": [["Ba", "8f", 0.1344, 0.0759, 0.1316], ["Ba", "8f", 0.1406, 0.2414, 0.5991], ["Ba", "8f", 0.1447, 0.4419, 0.1719], ["N", "8f", 0.2474, 0.0815, 0.5168], ["S", "4e", 0, 0.2631, 0.25], ["S", "4e", 0, 0.9115, 0.25]], "relaxed_in": "r²SCAN+rVV10", "starting_structure": "a calculated one from the Alexandria database"}, "values": {"band_gap_eV": 0.22, "gap_type": "indirect", "valence_top_at": "Γ", "conduction_bottom_at": "zone-boundary point k = (1, 0, 0)", "least_direct_gap_eV": 0.41, "least_direct_gap_at": "near k = (0, 0.76, 0)"}, "ground_state": {"method": "r²SCAN+rVV10", "program": "dft", "energy_above_hull_meV_per_atom": 85, "band_gap_eV": 0.1, "magnetic_order": "ferrimagnetic"}, "notes_on_the_results": {"notes": ["Both edges belong to the spin of the negative moments.", "The remaining notes are on the crystal's structure and ground state.", "Each spin is spread over several atoms or lies between them. The spin density's absolute value adds up to 0.71 μB per formula unit, and the moments within atomic spheres, without their signs, to 0.05. The state that counts as parallel spins has a net moment of 0.50 μB per formula unit, though part of that state's own spin density is opposed, so that its absolute value adds up to 0.78."]}, "run_times": {"this_property": ["HSE06 single point with band energies, 3 runs (20 atoms, 12 k-points, spin-polarised): from 81 s (bands at 8 k-points) to 2.3 min (bands at 7 k-points) on 32 vCPUs (Intel Xeon), summing to 5.6 min."]}}